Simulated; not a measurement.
{"fragment": "CH2NCH", "formula": "C2H3N", "face": "HfN(100)", "about": "Part of a network of reactions for the thermal atomic layer deposition of HfN on itself. The slab was cut from the crystal at rev-vdW-DF2's lattice (a = 4.529 Å), and is 6.9 Å thick, with its lowest 50% of atoms held and Hf and N outermost. In rev-vdW-DF2 it had the lowest surface energy of 6 endings with the film's own formula, of 6 low-index faces that aren't polar, each in its smallest cell. In rev-vdW-DF2's tests of this slab with Cl, CO and an adatom, a finer k-mesh than the energies' moved an energy of adsorption by up to 0.02 eV (1.1%), a wider cell (where the site was the same) by 0.01 eV (0.6%), and more held layers by 0.07 eV (3.0%), where the percentages are of those energies' mean size. Its low work function can bring the program's warning of density in the vacuum, but 7.5 Å more vacuum moved the energies of NH₃, NH₂ and Br by at most 0.001 eV (0.1% of their binding). Vibrations are taken on a rigid slab, so by the reduced mass the stretch of a bond to one of its N, other than H's, can be a quarter or more too low.", "method": "Plane-wave PAW DFT. rev-vdW-DF2 made the structures and vibrations, from starts that learned potentials proposed, and r²SCAN+rVV10, optB88-vdW and RPBE are single points on those structures. optB88-vdW is close kin to rev-vdW-DF2, so their agreement shows little, and RPBE has no dispersion, so it binds large fragments too weakly. A star marks what is adsorbed. Each fragment is alone in its cell on a clean face, where a film that grows is crowded and rough. Energies are electronic, with no zero-point energy unless they say so. The slab is Hf40N40, with its lowest 40 atoms held, in a cell of 1.03 nm² by 22.5 Å, with a dipole correction. Its k-mesh is 2×2 shifted for structures and 3×3 for energies, which are extrapolated from a Gaussian smearing of 0.2 eV. Each energy had a search for lower electronic states. rev-vdW-DF2's also tested for a magnet, and the other methods have spin only where it found one. Free molecules and solids were relaxed in rev-vdW-DF2 too, in cells and meshes of their own, and each method has one cutoff for them and the slab. Atoms count as bonded within 1.22 times the sum of their covalent radii plus 0.1 Å, and hollows of different stacking aren't told apart. Wavenumbers are with the slab held still, so by the reduced mass the stretch of a bond to one of its atoms is too low, by up to about half where that atom is much the lighter.", "search": "The learned potential PET-MAD relaxed 112 starts, which were made by docking it at random sites. It then tried 64 changes to the lowest. Another learned potential relaxed 144 more starts. DFT relaxed 5 of the proposed structures.", "known_errors": ["Against 9 binding energies of H, O and small molecules on Ru, Rh and Ir, derived from measurements, the mean absolute error was 0.33 eV (29% of the mean size) in rev-vdW-DF2, 0.49 (43%) in r²SCAN+rVV10, 0.33 (29%) in optB88-vdW and 0.29 (25%) in RPBE. In rev-vdW-DF2, all of them were too strong. RPBE's error is mostly that of NH₃ and two alkanes, which it binds too weakly or not at all. In rev-vdW-DF2, 7 differences between them of over 0.2 eV (0.61 on average) were 25% off, and 100% had the right sign. So rev-vdW-DF2 missed our pass mark (0.2 eV and 25%, with differences under 50% off and 85% right in sign). Trends between faces are barely tested. No measured case had a halogen, a precursor or a large ligand, or was on Mo or a compound.", "A random 75 early fragments were searched again, about three times as hard and from another seed. In rev-vdW-DF2 that found a state over 0.1 eV lower (3% of a mean formation energy) in 6 of them, by at most 0.8 eV. The larger ones among them had had about 50 to 65 starts on PET-MAD, where later ones have 112."], "formation_energy_eV": {"reaction": "2 CH4(g) + NH3(g) → CH2NCH* + 4 H2(g)", "rev-vdW-DF2": 2.58, "r²SCAN+rVV10": 2.63, "optB88-vdW": 2.31, "RPBE": 3.48, "range": "1.17 eV, 43% of their mean size (0.32 eV without RPBE)", "signs": "agree"}, "in_rev-vdW-DF2": {"bonded": "C to 1 Hf (×2); N to 1 Hf", "bonds_to_the_slab_Å": {"C1–Hf(s)": [2.34], "N3–Hf(s)": [2.28], "C4–Hf(s)": [2.51]}, "own_bonds_Å": {"C1–H2": 1.12, "C1–N3": 1.32, "N3–C4": 1.44, "C4–H5": 1.11, "C4–H6": 1.1}, "bader_charge_e": -1.26, "bader_charges_e": {"C1": 0.1, "H2": -0.05, "N3": -1.22, "C4": -0.04, "H5": -0.03, "H6": -0.03}, "work_function_eV": {"clean": 2.87, "with_it": 3.42}, "d_band_centre_of_the_bonded_atoms_when_clean_eV": 1.44, "largest_move_of_a_slab_atom_Å": 0.27, "wavenumbers_cm-1": "152 171 236 314 340 403 553 646 792 845 1021 1129 1264 1363 1399 2725 2868 2949", "poses_and_their_eV_above_it_on_the_structures_mesh": [["C to 1 Hf (×2); N to 1 Hf", 0.0], ["C to 1 Hf (×2); N to 1 Hf", 0.08], ["C to 2 Hf; N to 1 Hf; C to 1 Hf", 0.33], ["C to 1 Hf (×2)", 0.52]], "structure_Å": "C1 0.00 0.00 2.10; H2 0.52 0.67 2.83; N3 0.62 -1.16 1.96; C4 2.02 -1.31 2.30; H5 2.34 -0.55 3.04; H6 2.23 -2.33 2.68; Hf(s) -0.86 0.79 0.08; Hf(s) 0.14 -2.21 0.00; Hf(s) 3.15 -1.21 0.07"}, "run_times": ["a search for a fragment's poses with the learned potential PET-MAD (86 atoms): 419 s on 16 vCPUs (Intel Xeon).", "relaxations with a learned potential, and not DFT (86 atoms): 22 s on one shared H100.", "rev-vdW-DF2 relaxation of a slab, 6 runs (80 to 86 atoms): 41 to 490 s each on 16 vCPUs (AMD EPYC, Intel Xeon).", "rev-vdW-DF2 single point on a slab, with a search for lower electronic states, 3 runs (80 to 86 atoms): 29 to 467 s each on 16 vCPUs (AMD EPYC, Intel Xeon).", "r²SCAN+rVV10 single point on a slab, with a search for lower electronic states, 2 runs (80 to 86 atoms): 306 to 399 s each on 16 vCPUs (AMD EPYC, Intel Xeon).", "optB88-vdW single point on a slab, with a search for lower electronic states, 2 runs (80 to 86 atoms): 75 to 164 s each on 16 vCPUs (AMD EPYC, Intel Xeon).", "RPBE single point on a slab, with a search for lower electronic states, 2 runs (80 to 86 atoms): 51 to 109 s each on 16 vCPUs (AMD EPYC, Intel Xeon).", "rev-vdW-DF2 force constants of an adsorbate by finite differences in the DFT code (86 atoms): 1,869 s on 16 vCPUs (Intel Xeon)."]}